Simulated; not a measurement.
{"formula": "K4Y3USe8", "space_group": "R-3m", "property": "effective masses", "method": {"name": "r²SCAN+rVV10 without spin–orbit coupling or phonons, as the bare bands' conductivity masses, averaged over each edge's carriers at 300 K", "program": "The DFT code and BoltzTraP2 26.3.1", "known_error": "We have no test on magnets or on f bands, whose masses depend strongly on the functional."}, "notes": ["A carrier's mass is the harmonic mean over directions.", "The distance to the next band is the least at one k-point, among the states within 0.1 eV of the edge.", "A density-of-states mass is that of one band with both spins which would hold as many carriers.", "Spin–orbit coupling splits a degenerate valence top, and can make the holes' density-of-states mass lighter.", "The moments are held in their order, which a real crystal may have lost at 300 K. Another order, even of nearly the same energy, can halve or double a heavy mass.", "Values are capped at 50 mₑ. A heavier mass is only rough, and the interpolation's noise can make it far too light.", "The calculated cell is nearly 4 copies of a smaller one. That folds the bands, so the next band can be the same one, brought from another wavevector.", "In reality an actinide's 5f bands are much changed by spin–orbit coupling and by correlation, which are left out, so the figures for any edge that is made of them are only a rough guide.", "The remaining notes are on the crystal's structure and ground state.", "A partly filled 5f shell has several states in r²SCAN, and a calculation can end in one that is up to 0.1 eV per atom above the lowest, with another gap and another ranking of the magnetic orders.", "The ground state's moments on uranium are the spins alone, without the orbital moments that spin–orbit coupling brings. The real moments on uranium, and their order, may be quite different, or they may vanish.", "r²SCAN puts the filled 5f levels of uranium too high and the empty ones too low, so the real gap may be much wider than r²SCAN's.", "The ground state's two gaps alone don't show whether spin–orbit coupling has inverted the bands.", "With spin–orbit coupling a gap in r²SCAN+rVV10 is usually too narrow, unless the bands are inverted, so it needn't be nearer the real one than the gap without.", "r²SCAN+rVV10 can choose the wrong magnetic order, or give one to a crystal that really has none."], "caution": "Some of these results are doubtful; see the notes after them.", "structure": {"cell": {"a": 8.416, "c": 22.697}, "sites": [["K", "3a", 0, 0, 0], ["K", "9e", 0.5, 0, 0], ["Y", "9d", 0.5, 0, 0.5], ["U", "3b", 0, 0, 0.5], ["Se", "6c", 0, 0, 0.2358], ["Se", "18h", 0.1637, 0.8363, 0.0966]], "relaxed_in": "r²SCAN+rVV10", "starting_structure": "a calculated one from the Alexandria database"}, "values": {"electron_mass_mₑ": 0.52, "electron_masses_by_direction_mₑ": {"in the ab plane": 0.45, "along c": 0.79}, "electron_density_of_states_mass_mₑ": 0.75, "effective_density_of_conduction_states_at_300_K_per_cm3": 1.6e+19, "distance_to_the_next_conduction_band_of_its_spin_eV": 0.0, "distance_to_the_conduction_bottom_of_the_other_spin_eV": 0.13, "hole_mass_mₑ": 1.7, "hole_masses_by_direction_mₑ": {"in the ab plane": 1.1, "along c": "over 50"}, "hole_density_of_states_mass_mₑ": 2.3, "effective_density_of_valence_states_at_300_K_per_cm3": 8.7e+19, "distance_to_the_next_valence_band_of_its_spin_eV": 0.0, "distance_to_the_valence_top_of_the_other_spin_eV": 2.07}, "ground_state": {"method": "r²SCAN+rVV10", "program": "dft", "energy_above_hull_meV_per_atom": 6, "magnetic_order": "ferromagnetic", "kind_of_order_is_decided_in_this_method": false}, "notes_on_the_results": {"notes": ["Spin–orbit coupling, which is left out, takes much of r²SCAN+rVV10's gap, so the real masses may be far from these, and even several times lighter.", "Two bands of one spin meet at the conduction bottom, to within 5 meV.", "Holes: 1.11 mₑ in the ab plane and 83 along c, with a harmonic mean of 1.65. Their density-of-states mass, that of one band with both spins which would hold as many carriers as all their valleys do, is 2.29 mₑ. Two bands of one spin meet at the edge, to within 5 meV. The other spin's edge lies about 2.07 eV lower.", "The gap of these bands, 0.24 eV, is well under HSE06's, 1.10, so their edges may be other states than the real ones, or have other shapes.", "The remaining notes are on the crystal's structure and ground state.", "The magnetic order is undecided, since the lowest states are too close to rank with confidence. The spins lie 8.4 Å or more apart and hardly couple, so they would be paramagnetic at all but the lowest temperatures.", "The gap depends on the order: in r²SCAN+rVV10 and on the same k-points, another state, with opposed spins and no net moment, has a gap that is 0.07 eV wider."]}, "run_times": {"this_property": ["r²SCAN+rVV10 single point with band energies, 6 runs (16 atoms, 98 k-points, spin-polarised): from 46 s (bands at 19 k-points) to 3.3 min (bands at 320 k-points) on 16 vCPUs (Intel Xeon), summing to 11 min.", "BoltzTraP2, band interpolation and Boltzmann transport (16 atoms, 9 bands, 417 irreducible k-points): 10 s on 4 vCPUs (Intel Xeon).", "Together these used 2.9 vCPU-hours."]}}